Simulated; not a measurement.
{"formula": "SrZnF6", "space_group": "P-1", "property": "refractive index and optical absorption", "method": {"name": "r²SCAN by independent particles, moved to HSE06's gap, without excitons, local fields, phonons or spin–orbit coupling", "program": "our DFT code", "known_error": "We have no test on magnets, and in our tests on 54 other crystals with direct gaps over 1.2 eV, it missed the refractive index measured below the gap by 3% on average."}, "notes": ["The onsets share the error of HSE06's gap. We have no test on such magnets, and in our tests on 44 magnetic insulators of 3d metals HSE06 missed the measured gap by 0.7 eV on average.", "Coordinates of k are in the reciprocal axes of the conventional cell.", "The remaining notes are on the crystal's structure and ground state.", "Where the moments lie on non-metals, the gap in r²SCAN can be far narrower than a hybrid functional's.", "r²SCAN can choose the wrong magnetic order, or give one to a crystal that really has none."], "caution": "Some of these results are doubtful; see the notes after them.", "values": {"refractive_index_at_long_wavelengths": 1.82, "electronic_permittivity": 3.31, "refractive_index_at_589_nm": 2.12, "refractive_index_at_589_nm_by_polarisation": {"at 42° from c": 1.61, "at 22° from b": 1.81, "at 28° from a": 2.76}, "birefringence_at_long_wavelengths": 0.724, "birefringence_at_589_nm": 1.155, "abbe_number": null, "onset_of_direct_absorption_at_1_per_μm_eV": 2.34, "onset_above_band_gap_eV": 0.13, "onset_of_direct_absorption_at_10_per_μm_eV": 2.42, "direct_absorption_at_589_nm_per_μm": 0, "efficiency_of_an_ideal_solar_cell_0.5_μm_thick_by_direct_absorption_percent": 14.5}, "structure": {"cell": {"a": 4.292, "b": 4.851, "c": 5.162, "alpha": 79.33, "beta": 91.16, "gamma": 82.56}, "sites": [["Sr", "1a", 0, 0, 0], ["Zn", "1h", 0.5, 0.5, 0.5], ["F", "2i", 0.1321, 0.7353, 0.6228], ["F", "2i", 0.2133, 0.4367, 0.1971], ["F", "2i", 0.4618, 0.1652, 0.7553]], "relaxed_in": "r²SCAN", "starting_structure": "a calculated one from the Alexandria database"}, "ground_state": {"method": "r²SCAN", "program": "our DFT code", "energy_above_hull_meV_per_atom": 93, "magnetic_order": "ferromagnetic", "kind_of_order_is_decided_in_this_method": false}, "repeats": [{"of": "an absorption spectrum", "report": ["Where the record gives no value, any figure that this repeat has for it isn't a value either.", "Optical spectrum by independent particles, in VASP with r²SCAN, on the structure that r²SCAN relaxed in our DFT code, without excitons, local fields, phonons or spin–orbit coupling. It takes from our DFT code what the highest bands add to ε₁. VASP's own direct gap at our DFT code's k-point is 0.63 eV, against 0.62 in our DFT code. VASP's spectrum is moved to the first run's gaps in HSE06, which weren't repeated here.", "It gives: Kane energy of the transition across the least direct gap, 0.07 eV; photon energy at which absorption reaches 1 per μm, 2.37 eV; height of the onset of absorption above the band gap, 0.15 eV; absorption coefficient at 589 nm, 0.00 per μm; spread of the onset of absorption between polarisations, 0.13 eV; refractive index at 589 nm, 2.11; electronic permittivity by independent particles, 3.30; long-wave birefringence by independent particles, 0.719; limiting solar efficiency of a film 500 nm thick, 14.1%.", "What follows moves so much on a coarser k-mesh that VASP's result doesn't count as converged, and so it is set aside: birefringence at 589 nm, 1.131 (1.120 on the coarser).", "A run of VASP's spectrum on a denser k-mesh didn't finish."]}], "notes_on_the_results": {"notes": ["Every transition is moved up by 1.72 eV, which makes the least direct gap 2.34 eV, as in HSE06. The band gap in HSE06 is 2.21 eV, and without phonons nothing is absorbed between the two.", "The transition across r²SCAN's least direct gap, at the zone-boundary point k = (0.5, 0, −0.5), is weak: its Kane energy 2|p|²/m is 0.07 eV, as a mean over polarisations. No transition at that point up to 3.0 eV higher has a mean Kane energy of 1 eV. But absorption is strong just above that gap, so the transition across the least direct gap doesn't describe the edge.", "Some polarisation reaches 1 per μm at 2.34 eV, and at 2.47 eV all of them do, a spread of 0.13 eV. The first polarisation lies at 42° from b and the last at 40° from c, 84° apart.", "Up to 9 eV, the mean ε₂, smoothed by 0.1 eV, has peaks of 3.7 at 2.6 eV, 2.6 at 3.4 eV and 3.9 at 4.9 eV.", "The mean index rises by 0.3934 from 656 to 486 nm, for an Abbe number of 2.9, which doesn't count, since the crystal absorbs at or near those wavelengths.", "Sunlight (AM1.5G) offers 10.4 mA/cm² above the band gap of 2.21 eV, of which a film 500 nm thick on a mirror, with no reflection at its front, absorbs 8.3 by direct transitions. With only the radiative loss of a perfect absorber with that gap, a film's efficiency would be 14.5%. That is as uncertain as the absorption near the edge.", "The shift exceeds the gap that it corrects, so the strength of the absorption near the edge is uncertain. Where that absorption is strong, the index is uncertain too, even at long wavelengths. In a magnet one shift for all transitions is crude, and those within an ion's own shell, which colour many such crystals, are missing.", "The remaining notes are on the crystal's structure and ground state.", "Started from a learned potential's guess instead, DFT relaxes the crystal into another form, with space group R-3 and 12.29 Å³ per atom, which is 6 meV per atom lower, and which the energy above the hull doesn't count.", "The magnetic order is undecided, since the lowest states are too close to rank with confidence.", "The gap depends on the order: in r²SCAN and on the same k-points, another state, with opposed spins and no net moment, has a gap that is 0.27 eV wider."]}, "run_times": {"this_property": ["Our DFT code, HSE06 single point with band energies (8 atoms, 75 k-points, bands at 9 k-points, spin-polarised): 19 s on 16 vCPUs (AMD EPYC).", "Our DFT code, r²SCAN single point with independent-particle optics (8 atoms, 400 k-points, 62 bands, k·p interpolation between the k-points, spin-polarised): 32 s on 16 vCPUs (AMD EPYC).", "Our DFT code, r²SCAN single point with independent-particle optics (8 atoms, 400 k-points, 1 k-point for the optics, 16 empty bands, spin-polarised): 39 s on 16 vCPUs (AMD EPYC).", "Together these used 24 vCPU-minutes."]}}